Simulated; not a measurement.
{"formula": "FeAu2CrS4", "space_group": "P-3m1", "property": "relaxed structure and formation energy", "method": {"name": "r²SCAN", "program": "dft", "known_error": "On compounds other than oxides and halides in our tests, it missed measured formation enthalpies by 0.06 eV per atom and volumes by 1.6% on average. Its competing phases and elements may have used any of our builds. Put on one zero, their energies agreed within 0.13 meV per atom in nine of ten, but about one magnetic run in fifty ended in another state."}, "notes": ["A learned potential took the relaxation's first steps, and DFT finished it. No distortion of lower symmetry was looked for, except any that an order of spins or orbitals brings, so the crystal may be unstable against one.", "The values with spin–orbit coupling rest on a further run, with no atom moved and the spins started along c. All the others leave it out.", "The hull is built from a list of measured and predicted phases of these elements, in the same method. Most of those were relaxed by a learned potential and then loosely by DFT, which in a few left the potential's cell as it was.", "In our tests the cohesive energies of 22 transition metals missed by 0.4 eV per atom on average, and a compound carries its elements' errors in proportion.", "A label such as S1 counts that element's sites, in the structure's order.", "Our list of phases has no other structure of this formula, so none was compared.", "Its gap is called direct or indirect in the zone of the magnetic cell, which is twice as large as the crystal's primitive cell and folds its bands.", "r²SCAN's large moments can open a gap in a chalcogenide or pnictide of Fe, Co or Ni that is really a metal, as FeSe is, though a real gap may also be over twice as wide.", "r²SCAN can choose the wrong magnetic order, or give one to a crystal that really has none."], "caution": "Some of these results are doubtful; see the notes after them.", "values": {"formation_energy_eV_per_atom": -0.537, "energy_above_hull_meV_per_atom": 35, "cohesive_energy_eV_per_atom": 3.89, "band_gap_eV": 0.43, "gap_is_direct": true, "least_direct_gap_eV": 0.43, "density_g_per_cm3": 7.25, "volume_Å3_per_atom": 18.04, "magnetic_order": "antiferromagnetic", "kind_of_order_is_decided_in_this_method": true, "net_moment_μB_per_formula_unit": 0.0, "formation_energy_with_spin_orbit_eV_per_atom": -0.53, "band_gap_with_spin_orbit_eV": 0.36, "dimensions_of_bonding": 3, "is_polar": false, "nearest_neighbours_Å": {"Au–S": 2.3, "Fe–S": 2.31, "Cr–S": 2.37}, "neighbours": {"Fe": "6 S at 2.31 Å [FeS₆ octahedron, angles 84 to 96°]", "Au": "2 S at 2.30 and 2.31 Å (180° apart)", "Cr": "6 S at 2.37 Å [CrS₆ octahedron]", "S1": "1 Au at 2.30 Å and 3 Fe at 2.31 Å", "S2": "1 Au at 2.31 Å and 3 Cr at 2.37 Å"}, "shortest_distances_of_other_pairs_Å": {"Fe–Fe": 3.42, "Au–Au": 3.42, "Cr–Cr": 3.42}, "lowest_mixture_of_other_formulas": [{"formula": "AuCrS2", "space_group": "R-3m", "share_of_atoms": 0.5, "formation_energy_eV_per_atom": -0.756}, {"formula": "FeS2", "space_group": "Pnnm", "share_of_atoms": 0.375, "formation_energy_eV_per_atom": -0.518, "structure_is_from": "the Materials Project"}, {"formula": "Au", "share_of_atoms": 0.125}], "energy_above_that_mixture_meV_per_atom": 35}, "structure": {"cell": {"a": 3.422, "c": 14.234}, "sites": [["Fe", "1a", 0, 0, 0], ["Au", "2d", "1/3", "2/3", 0.245], ["Cr", "1b", 0, 0, 0.5], ["S", "2d", "1/3", "2/3", 0.0835], ["S", "2d", "1/3", "2/3", 0.4075]], "relaxed_in": "r²SCAN", "before_relaxation": {"source": "a calculated one from the Open Quantum Materials Database", "space_group": "P-3m1", "cell": {"a": 3.414, "c": 14.279}, "sites": [["Fe", "1a", 0, 0, 0], ["Au", "2d", "1/3", "2/3", 0.2444], ["Cr", "1b", 0, 0, 0.5], ["S", "2d", "1/3", "2/3", 0.0816], ["S", "2d", "1/3", "2/3", 0.4085]]}}, "notes_on_the_results": {"notes": ["Through its 6 S, Fe shares edges with 6 Fe. Through its 6 S, Cr shares edges with 6 Cr. That count leaves out Au.", "The formation energy is relative to ferromagnetic bcc Fe, fcc Au, antiferromagnetic bcc Cr and orthorhombic S₈.", "The FeS₂ in the mixture lies 11 meV per atom below its usual form, which is in space group Pa-3 (COD 7700358).", "In its magnetic order, a distortion strains the crystal by up to 0.3% and shifts atoms by up to 0.02 Å, which is averaged out in the structure that is given.", "Spin–orbit coupling changes the gap by at most a third, and on average narrows the direct gaps by under a third of the least one, so the bands are taken not to be inverted by it."]}, "run_times": {"relaxation_and_ground_state": ["The learned potential PET-OMat, first guess at the structure, which DFT may not use (8 atoms): 9 s on 4 vCPUs (AMD EPYC).", "r²SCAN single point, 6 runs (8 atoms, spin-polarised): from 16 s (162 k-points, light settings) to 68 s (450 k-points, light settings) on 4 vCPUs (AMD EPYC), summing to 3.3 min.", "r²SCAN single point, 2 runs (8 atoms, 900 k-points, spin-polarised): 22 to 36 s each on 16 vCPUs (AMD EPYC).", "r²SCAN relaxation, 5 runs (spin-polarised): from 15 s (8 atoms, 288 k-points, 2 steps) to 49 s (16 atoms, 144 k-points, 3 steps) on 16 vCPUs (AMD EPYC), summing to 2.3 min.", "r²SCAN single point, 6 runs (8 atoms, light settings): from 14 s (432 k-points) to 23 s (288 k-points, spin-polarised) on 4 vCPUs, summing to 1.9 min.", "r²SCAN single point, 23 runs (spin-polarised): from 12 s (8 atoms, 784 k-points) to 2.7 min (32 atoms, 144 k-points, light settings) on 16 vCPUs (AMD EPYC), summing to 15 min.", "r²SCAN relaxation, 9 runs (spin-polarised): from 13 s (16 atoms, 60 k-points, 5 steps) to 87 s (32 atoms, 30 k-points, 8 steps) on 16 vCPUs (AMD EPYC), summing to 5.5 min.", "r²SCAN single point with band energies, 3 runs (16 atoms, spin-polarised): from 11 s (48 k-points, bands at 12 k-points) to 52 s (140 k-points, bands at 137 k-points) on 16 vCPUs (AMD EPYC), summing to 78 s.", "r²SCAN+SOC single point with band energies, 2 runs (16 atoms, 48 k-points): 37 s (bands at 12 k-points) and 38 s (with a search for the band edges over many further k-points) on 16 vCPUs (AMD EPYC).", "Together these used 7.3 vCPU-hours."]}}